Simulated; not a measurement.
{"formula": "ScFe4B2", "space_group": "Cmmm", "property": "plasma frequency and Fermi velocity", "method": {"name": "r²SCAN", "program": "The DFT code and BoltzTraP2 26.3.1", "known_error": "In our tests on 28 metals, its plasma frequencies missed the measured ones by 13% in the median and were mostly too high, most of all in the magnets Fe and FeSn, at 1.7 and 2.6 times the measured."}, "notes": ["BoltzTraP2 interpolated the bands from 1120 irreducible k-points. The sums over the Fermi surface are at 300 K, without spin–orbit coupling. The plasma frequency is Drude's, unscreened. All electrons are taken to have one mean free path λ, which isn't calculated. Correlations that make electrons heavier are left out.", "These are the figures of the magnetic order that is given, and can change much with that order.", "The remaining notes are on the crystal's structure and ground state.", "r²SCAN puts the magnetic metals Cr, Fe and Co too low in energy beside many of their compounds, so one that has been made can seem unstable, most of all where that element is among its competing phases.", "r²SCAN can give a metal moments that are too large, or that the real one lacks, and can choose the wrong order."], "values": {"plasma_frequency_eV": 4.45, "rms_fermi_velocity_1e5_m_per_s": 4.01, "resistivity_times_mean_free_path_1e-16_ohm_m2": 10.9, "lowest_plasma_frequency_eV": 3.86, "highest_plasma_frequency_eV": 4.86, "resistivity_times_mean_free_path_along_best_axis_1e-16_ohm_m2": 9.32, "resistivity_times_mean_free_path_along_worst_axis_1e-16_ohm_m2": 14.5, "spin_polarisation_of_current_percent": 20}, "structure": {"cell": {"a": 3.617, "b": 13.267, "c": 3.151}, "sites": [["Sc", "2a", 0, 0, 0], ["Fe", "4i", 0, 0.3265, 0], ["Fe", "4j", 0, 0.1735, 0.5], ["B", "4j", 0, 0.4329, 0.5]], "relaxed_in": "r²SCAN", "starting_structure": "a calculated one from the Alexandria database"}, "ground_state": {"method": "r²SCAN", "program": "dft", "energy_above_hull_meV_per_atom": 99, "magnetic_order": "ferromagnetic"}, "notes_on_the_results": {"notes": ["The plasma frequency is 4.86 eV along c, 4.56 along a and 3.86 along b, with a root mean square of 4.45.", "The resistivity times λ is 9.32 × 10⁻¹⁶ Ω m² along c, 10.2 along a and 14.5 along b, with a harmonic mean of 10.9.", "The mean plasma frequency is 3.44 eV for the majority spin and 2.82 eV for the minority spin, which add in squares. In these sums the two spins have 0.25 and 0.25 states per eV and atom, with root-mean-square velocities of 4.40 and 3.59 × 10⁵ m/s. With one relaxation time, the current's spin polarisation is 20%, in favour of the majority spin."]}, "run_times": {"this_property": ["r²SCAN single point with band energies, 6 runs (7 atoms, 1,152 k-points, spin-polarised): from 13 s (bands at 190 k-points) to 24 s (bands at 560 k-points) on 16 vCPUs (AMD EPYC), summing to 1.8 min.", "BoltzTraP2, band interpolation and Boltzmann transport, 3 runs (7 atoms, 12 bands): from 10 s (190 irreducible k-points) to 21 s (1,120 irreducible k-points) on 4 vCPUs (AMD EPYC), summing to 46 s.", "Together these used 32 vCPU-minutes."]}}